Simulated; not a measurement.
{"formula": "Y3Cu4P4O2", "space_group": "I4/mmm", "property": "electric field gradients and quadrupole couplings", "method": {"name": "r²SCAN", "program": "dft", "known_error": "In our tests on 74 crystals, 83 quadrupole couplings of various elements lay typically 10% from the measured ones, and within 25% four times in five, though small ones can be far off."}, "notes": ["The gradients are for atoms at rest. Vzz is the tensor's principal value of largest size. A coupling is the size of eQVzz/h, for the isotope's tabulated quadrupole moment Q (Stone, IAEA, INDC(NDS)-0833, 2021). A site's number counts its element's sites in the structure's order."], "values": {"sites": {"Y1": {"Vzz_1e21_V_per_m2": 0.86, "asymmetry": 0.0}, "Y2": {"Vzz_1e21_V_per_m2": 7.37, "asymmetry": 0.0}, "Cu": {"Vzz_1e21_V_per_m2": -4.72, "asymmetry": 0.65, "Vzz_axis": "at right angles to c", "isotope": "63Cu", "quadrupole_coupling_size_MHz": 25.1, "highest_NQR_line_MHz": 13.4}, "P1": {"Vzz_1e21_V_per_m2": -1.27, "asymmetry": 0.0}, "P2": {"Vzz_1e21_V_per_m2": 6.69, "asymmetry": 0.0}, "O": {"Vzz_1e21_V_per_m2": 1.22, "asymmetry": 0.0, "isotope": "17O", "quadrupole_coupling_size_MHz": 0.754, "highest_NQR_line_MHz": 0.226}}}, "structure": {"cell": {"a": 3.872, "c": 26.388}, "sites": [["Y", "2a", 0, 0, 0], ["Y", "4e", 0, 0, 0.292], ["Cu", "8g", 0, 0.5, 0.095], ["P", "4e", 0, 0, 0.144], ["P", "4e", 0, 0, 0.4578], ["O", "4d", 0, 0.5, 0.25]], "relaxed_in": "r²SCAN", "starting_structure": "a guess, made by putting other elements into another crystal's structure, and relaxing or resizing it with learned potentials"}, "ground_state": {"method": "r²SCAN", "program": "dft", "energy_above_hull_meV_per_atom": 18, "magnetic_order": "none"}, "notes_on_the_results": {"notes": ["By Löwdin's projections, Cu's d orbitals hold 9.71 electrons, and dxy + dx²−y² − (dxz + dyz)/2 − dz² is −0.01, with z along the axis of Vzz. These counts move charge from anions to cations, so they compare only between sites with like neighbours, and to about 0.03 electron. A positive imbalance makes Vzz more positive, but uneven p orbitals, which aren't counted, often outweigh it.", "At Y1, Y2, P1, P2 and O, a coarser mesh of k-points may change the gradient by up to a quarter, or by 0.04 × 10²¹ V/m² where it is small."]}, "run_times": {"this_property": ["r²SCAN single point with electric field gradients (13 atoms, 1,152 k-points): 14 s on 16 vCPUs (AMD EPYC).", "r²SCAN single point with electric field gradients (13 atoms, 484 k-points): 23 s on 4 vCPUs (AMD EPYC).", "r²SCAN single point (13 atoms, 484 k-points): 26 s on 4 vCPUs (AMD EPYC).", "Together these used 7.0 vCPU-minutes."]}}